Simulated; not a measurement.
{"formula": "Rb3Pu2HfTe6", "space_group": "C2/m", "property": "band gap", "method": {"name": "HSE06, without phonons or spin–orbit coupling", "program": "The DFT code, with its own PAW data", "known_error": "We have no test on such magnets, and in our tests on four magnetic dioxides of actinides HSE06 missed the measured gap by 0.3 eV on average."}, "notes": ["HSE06 with spin–orbit coupling isn't set up here for magnets.", "Spin–orbit coupling, which is left out, splits a partly filled f shell, and may change this gap markedly.", "The remaining notes are on the crystal's structure and ground state.", "A partly filled 5f shell has several states in r²SCAN, and a calculation can end in one that is up to 0.1 eV per atom above the lowest, with another gap and another ranking of the magnetic orders. In our tests, r²SCAN's volumes for metals with moments on plutonium ran from 6% too small to 10% too large.", "The ground state's moments on plutonium are the spins alone, without the orbital moments that spin–orbit coupling brings. The real moments on plutonium, and their order, may be quite different, and in many such metals they vanish.", "DFT can miss strong correlation in the 5f bands of plutonium, so the real states at the Fermi level may be quite different.", "r²SCAN+rVV10 can give a metal moments that are too large, or that the real one lacks, and can choose the wrong order."], "caution": "The crystal's structure or ground state is in some doubt; see the notes after the results.", "values": {"band_gap_eV": 0.16, "gap_type": null, "least_direct_gap_eV": null, "band_gap_with_spin_orbit_eV": null}, "structure": {"cell": {"a": 7.764, "b": 13.563, "c": 8.785, "beta": 107.39}, "sites": [["Rb", "2a", 0, 0, 0], ["Rb", "4g", 0, 0.3251, 0], ["Pu", "4h", 0, 0.1652, 0.5], ["Hf", "2d", 0, 0.5, 0.5], ["Te", "4i", 0.2581, 0, 0.7031], ["Te", "8j", 0.221, 0.3451, 0.6992]], "relaxed_in": "r²SCAN+rVV10", "starting_structure": "a calculated one from the Alexandria database"}, "ground_state": {"method": "r²SCAN+rVV10", "program": "dft", "energy_above_hull_meV_per_atom": 6, "band_gap_eV": 0.0, "band_gap_with_spin_orbit_eV": 0.0, "magnetic_order": "ferromagnetic", "kind_of_order_is_decided_in_this_method": false}, "notes_on_the_results": {"notes": ["By itself the majority spin has a gap of 0.16 eV, and the minority spin one of 2.15.", "The band edges were sought over the whole zone, but the least direct gap wasn't.", "HSE06's state is the lowest that the DFT code found in a search among other orbitals, spin states and valences, in the ground state's cell and magnetic order.", "It lies 2.7 meV per atom below the state that HSE06 reaches without a search, which has no gap.", "Its electrons have less symmetry than the structure, which wasn't relaxed in that state.", "A distortion would probably widen the gap.", "Another start gave a gap of 0.29 eV on the k-mesh, and ended only 1.7 meV per atom higher, so the result hangs on a very small difference in energy.", "The search can miss a lower state, and doesn't try orders of the charges or orbitals that need a larger cell.", "The gap is from a k-mesh of 36 points, and changes by under 1% on one of 96.", "The remaining notes are on the crystal's structure and ground state.", "The magnetic order is undecided, since the lowest states are too close to rank with confidence."]}, "run_times": {"this_property": ["HSE06 single point (12 atoms, 36 k-points, spin-polarised): 2.8 min on 16 vCPUs (Intel Xeon).", "HSE06 search for a lower state of the electrons (12 atoms, 36 k-points, spin-polarised): 38 min on 16 vCPUs (Intel Xeon).", "HSE06 single point with a search for the band edges (12 atoms, 36 k-points, spin-polarised): 1.7 min on 16 vCPUs (Intel Xeon).", "HSE06 single point with a search for the band edges, on a denser k-mesh (12 atoms, 96 k-points, spin-polarised): 6.8 min on 16 vCPUs (Intel Xeon).", "Together these used 13 vCPU-hours."]}}